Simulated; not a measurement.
{"formula": "CaFeCl6", "space_group": "C2/c", "property": "effective masses", "method": {"name": "r²SCAN+U+rVV10 without spin–orbit coupling or phonons, as the bare bands' conductivity masses, averaged over each edge's carriers at 300 K", "program": "The DFT code and BoltzTraP2 26.3.1"}, "notes": ["The layers lie in the ab plane.", "A carrier's mass is the harmonic mean over directions.", "The distance to the next band is the least at one k-point, among the states within 0.1 eV of the edge.", "The moments are held in their order, which a real crystal may have lost at 300 K. Another order, even of nearly the same energy, can halve or double a heavy mass.", "Values are capped at 50 mₑ. A heavier mass is only rough, and the interpolation's noise can make it far too light.", "These masses can depend strongly on the U, and with the same U two codes differed by a quarter in one of our tests. Real carriers in such a crystal may hop as small polarons, which are left out.", "The remaining notes are on the crystal's structure and ground state.", "In our tests on five chlorides and bromides, the gap in r²SCAN with a U was up to 1.5 eV too narrow.", "r²SCAN+U+rVV10 can choose the wrong magnetic order, or give one to a crystal that really has none."], "caution": "Some of these results are doubtful; see the notes after them.", "values": {"electron_mass_mₑ": 7.4, "electron_masses_by_direction_mₑ": {"at 18° from the normal to the ab plane": 2.7, "at 18° from a": 25, "along b": "over 50"}, "electron_mass_within_layers_mₑ": 28, "electron_density_of_states_mass_mₑ": 8.0, "effective_density_of_conduction_states_at_300_K_per_cm3": 5.7e+20, "distance_to_the_next_conduction_band_of_its_spin_eV": 0.0, "hole_mass_mₑ": 3.7, "hole_masses_by_direction_mₑ": {"at 6° from [101]": 1.6, "at 20° from [10−1]": 7.5, "along b": 18}, "hole_mass_within_layers_mₑ": 5.9, "hole_density_of_states_mass_mₑ": 5.6, "effective_density_of_valence_states_at_300_K_per_cm3": 3.3e+20, "distance_to_the_next_valence_band_of_its_spin_eV": 0.0}, "structure": {"cell": {"a": 6.799, "b": 11.141, "c": 10.71, "beta": 96.71}, "sites": [["Ca", "4e", 0, 0.1818, 0.25], ["Fe", "4e", 0, 0.8186, 0.25], ["Cl", "8f", 0.1236, 0.01, 0.6105], ["Cl", "8f", 0.1281, 0.3206, 0.6226], ["Cl", "8f", 0.195, 0.3542, 0.1352]], "relaxed_in": "r²SCAN+U+rVV10 (U = 2.5 eV on Fe)", "starting_structure": "a calculated one, made by putting other elements into a structure from the Materials Project or the Crystallography Open Database and relaxing it with the learned potential PET-OMat"}, "ground_state": {"method": "r²SCAN+U+rVV10", "program": "dft", "energy_above_hull_meV_per_atom": 122, "magnetic_order": "antiferromagnetic"}, "notes_on_the_results": {"notes": ["Electrons: 2.73 mₑ at 18° from the normal to the ab plane, 25.4 at 18° from a and 1200 along b, with a harmonic mean of 7.39. Within the layers the mass runs from 14.2 mₑ along a to 1200 along b, with a harmonic mean of 28.0, or 22.1 with the heavier counted as 50. Their density-of-states mass, with all bands and valleys, is 8.00 mₑ. At the edge's own wavevector, the next band of its spin lies 0.12 eV higher. Among the states within 0.1 eV of the edge, that vertical distance falls to zero.", "The gap of these bands, 0.73 eV, is well under HSE06's, 1.56, but HSE06 can overstate the gaps of such compounds, so either may be the nearer.", "The magnetic cell is twice as large as the crystal's primitive cell. That folds the bands, so the next band can be the same one, brought from another wavevector.", "The remaining notes are on the crystal's structure and ground state.", "The crystal's relaxation began in space group P-31c with 16 atoms in the primitive cell, and didn't keep that symmetry."], "on_the_method": {"known_error": "We have no test on magnets or on bands as narrow as its electrons' and holes', whose masses depend strongly on the functional and the U, and whose real carriers often hop as small polarons."}}, "run_times": {"this_property": ["r²SCAN+U+rVV10 single point with band energies, 8 runs (32 atoms, 192 k-points, spin-polarised): from 2.2 min (bands at 2 k-points) to 8.1 min (bands at 258 k-points) on 16 vCPUs (Intel Xeon), summing to 38 min.", "BoltzTraP2, band interpolation and Boltzmann transport (32 atoms, 26 bands, 414 irreducible k-points): 6 s on 4 vCPUs (AMD EPYC).", "Together these used 10 vCPU-hours."]}}